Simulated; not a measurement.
{"material": "amorphous Si₉₀Al₁₀ oxynitride with 67% N", "family": "silicate glasses and oxynitrides", "design": {"base": "Si", "second": "Al", "second_percent": 10, "third": null, "third_percent": 0, "fourth": null, "fourth_percent": 0, "nitrogen": 67}, "nominal_atomic_percent": {"Al": 4.06, "N": 39.77, "O": 19.59, "Si": 36.58}, "method": "The learned potential PET-MAD-S 1.6 cooled 6 melts of about 100 atoms (starting temperature 3900 to 4200 K) at 86 to 91 K/ps, with its pressure corrected to DFT's, to 45% of their starting temperature, and then to 300 K in a few ps. r²SCAN+rVV10 then relaxed each glass's atoms and volume at 0 K. Springs kept the hot anions from pairing. So fast a quench leaves more disorder than a real glass has, and the composition may really crystallise or unmix. VASP then calculated the cells in r²SCAN+rVV10 at one k-point, without spin. A cell counts as relaxed if no force is over 0.15 eV/Å. A learned potential proposes how the ions follow a strain or a field, and directions in which it slides are pinned. That can leave one cell's modulus a fifth too high. The moduli are Voigt's averages, an upper bound. Neighbours are counted within 1.32 times the cation's usual distance to its three nearest anions, and their means are over the cations. The mean bond length averages each kind of bond's median. The formation energy is from the elements' crystals and molecules, whose runs had their own cutoff and k-meshes, with no correction. The electrons' responses are plain r²SCAN's. The spectrum is of independent electrons on a finer mesh, with the empty bands raised by HSE06's shift. Tauc's line is fitted where α is 30,000 to 200,000 per cm, and no gap is given where it ends well below the cells' lowest transitions. The index is at 633 nm, from ε∞ in a finite field, with that spectrum's dispersion.", "check_against_measurements": {"summary": "Against measurements on dense films and bulk glasses of oxides and oxynitrides, this method's mean error, and its root-mean-square error in a change, were: density 1% low and 5% (45 cases); Young's modulus 18% low and 21% (29 cases); index 1% high and 3% (34 cases); dielectric constant κ 3% low and 37% (76 cases); Tauc gap 13% low and 23% (31 cases, and 1 with no value). Over amorphous materials of all sorts, they were 1% high and 2% for 50 bond lengths, and 1% high and 13% for 53 coordination numbers. No formation energy or thermal conductivity was compared.", "properties": {"density": {"bar": "met", "least_change_taken_as_resolved": "12%"}, "Young's modulus": {"bar": "missed, with an error in a change of 21% (23% among films), against a bar of 11% and 64% for predicting no change", "least_change_taken_as_resolved": "26%"}, "refractive index": {"bar": "missed, with an error in a change of 4.1% among films, against a bar of 3.5% and 19% for predicting no change", "least_change_taken_as_resolved": "7%"}, "dielectric constant κ": {"bar": "missed, with an error in a change of 37% (45% among films), against a bar of 15% and 90% for predicting no change", "least_change_taken_as_resolved": "45%"}, "Tauc gap": {"bar": "missed, with an error in a change of 23%, against a bar of 9% and 39% for predicting no change", "least_change_taken_as_resolved": "26%"}, "mean bond length": {"bar": "missed, with an error in a change of 2.7% among films, against a bar of 2% and 22% for predicting no change", "least_change_taken_as_resolved": "4%"}, "mean coordination number": {"bar": "missed, with an error in a change of 13% (15% among films), against a bar of 10% and 69% for predicting no change", "least_change_taken_as_resolved": "17%"}}}, "density_g_per_cm3": {"mean": 2.948, "standard_error": 0.037, "cells": 6}, "youngs_modulus_gpa": {"mean": 211.054, "standard_error": 8.662, "cells": 6}, "refractive_index": {"mean": 1.889, "standard_error": 0.01, "cells": 4}, "static_dielectric_constant": {"mean": 7.583, "standard_error": 0.16, "cells": 4}, "tauc_gap_ev": {"mean": 4.877, "standard_error": 0.073, "cells": 4}, "mean_coordination": {"mean": 4.008, "standard_error": 0.014, "cells": 6}, "mean_bond_length_angstrom": {"mean": 1.724, "standard_error": 0.001, "cells": 6}, "formation_energy_ev_per_atom": {"mean": -1.631, "standard_error": 0.01, "cells": 6}, "reuss_lower_bound_on_youngs_modulus_gpa": 204.8, "neighbours": {"Al": {"N": {"number": 3.0, "median_distance_angstrom": 1.891}, "O": {"number": 1.0, "median_distance_angstrom": 1.789}}, "N": {"Al": {"number": 0.3, "median_distance_angstrom": 1.891}, "Si": {"number": 2.725, "median_distance_angstrom": 1.734}}, "O": {"Al": {"number": 0.203, "median_distance_angstrom": 1.789}, "Si": {"number": 1.966, "median_distance_angstrom": 1.638}}, "Si": {"N": {"number": 2.959, "median_distance_angstrom": 1.734}, "O": {"number": 1.05, "median_distance_angstrom": 1.638}}}, "spectrum": {"note": "Near and below the gap it includes the defect states that so fast a quench leaves.", "photon_energy_ev": [3.9, 4.4, 4.9, 5.4, 5.9, 6.4, 6.9, 7.4, 7.9], "epsilon_2": [0.0, 0.005, 0.051, 0.148, 0.379, 0.672, 1.177, 1.679, 2.156]}, "notes_on_the_results": {"remarks": ["HSE06's highest filled and lowest empty levels at Γ, which may be a defect's, lie 4.50, 4.47, 4.42, 4.51 eV apart in the cells. It puts the six levels on each side of the gap 0.93 eV further apart, on average, than r²SCAN does.", "Tauc's line is fitted to the cells' mean r²SCAN spectrum of independent electrons, raised by that much, where α is 30,000 to 200,000 cm⁻¹. α first reaches 10,000 cm⁻¹ at 5.10 eV and 100,000 cm⁻¹ at 6.45 eV.", "The cells' own indices are 1.872, 1.915, 1.892, 1.877, and those cells' mean density is 2.933 g/cm³."]}, "run_times": ["melt and quench on the learned potential PET-MAD-S 1.6 (with VASP's single points, to correct its pressure), 6 runs (98 to 101 atoms): 3,568 to 6,282 s each on 4 vCPUs (AMD EPYC, Intel Xeon).", "r²SCAN+rVV10 relaxation in VASP, 6 runs (98 to 101 atoms): 258 to 2,233 s each on 16 vCPUs (AMD EPYC).", "r²SCAN response to a field in VASP, 4 runs (101 atoms): 856 to 1,073 s each on 16 vCPUs (AMD EPYC).", "r²SCAN+rVV10 force constants in VASP, 4 runs (101 atoms): 381 to 895 s each on 16 vCPUs (AMD EPYC).", "r²SCAN+rVV10 elastic constants in VASP, 6 runs (98 to 101 atoms): 497 to 1,211 s each on 16 vCPUs (AMD EPYC, Intel Xeon).", "HSE06 levels in VASP, 4 runs (101 atoms): 73 to 126 s each on 16 vCPUs (AMD EPYC, Intel Xeon).", "r²SCAN optical spectrum in VASP, 4 runs (101 atoms): 332 to 552 s each on 16 vCPUs (AMD EPYC, Intel Xeon)."]}